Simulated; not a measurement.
{"material": "amorphous Si₆₇Al₂₃Zr₁₀ oxynitride with 25% N", "family": "silicate glasses and oxynitrides", "design": {"base": "Si", "second": "Zr", "second_percent": 10, "third": "Al", "third_percent": 23, "fourth": null, "fourth_percent": 0, "nitrogen": 25}, "nominal_atomic_percent": {"Al": 8.6, "N": 15.66, "O": 46.97, "Si": 25.04, "Zr": 3.74}, "method": "One cell of this glass, which learned potentials quenched from the melt and DFT then relaxed. One cell's values scatter about the glass's. Springs kept the hot anions from pairing. So fast a quench leaves more disorder than a real glass has, and the composition may really crystallise or unmix. VASP then calculated the cells in r²SCAN+rVV10 at one k-point, without spin. A cell counts as relaxed if no force is over 0.15 eV/Å. A learned potential proposes how the ions follow a strain or a field, and directions in which it slides are pinned. That can leave one cell's modulus a fifth too high. The moduli are Voigt's averages, an upper bound. Neighbours are counted within 1.32 times the cation's usual distance to its three nearest anions, and their means are over the cations. The mean bond length averages each kind of bond's median. The formation energy is from the elements' crystals and molecules, whose runs had their own cutoff and k-meshes, with no correction. The electrons' responses are plain r²SCAN's. The spectrum is of independent electrons on a finer mesh, with the empty bands raised by HSE06's shift. Tauc's line is fitted where α is 30,000 to 200,000 per cm, and no gap is given where it ends well below the cells' lowest transitions. The index is at 633 nm, from ε∞ in a finite field, with that spectrum's dispersion.", "check_against_measurements": {"summary": "Against measurements on dense films and bulk glasses of oxides and oxynitrides, this method's mean error, and its root-mean-square error in a change, were: density 1% low and 5% (45 cases); Young's modulus 18% low and 21% (29 cases); index 1% high and 3% (34 cases); dielectric constant κ 3% low and 37% (76 cases); Tauc gap 13% low and 23% (31 cases, and 1 with no value). Over amorphous materials of all sorts, they were 1% high and 2% for 50 bond lengths, and 1% high and 13% for 53 coordination numbers. No formation energy or thermal conductivity was compared.", "properties": {"density": {"bar": "met", "least_change_taken_as_resolved": "12%"}, "Young's modulus": {"bar": "missed, with an error in a change of 21% (23% among films), against a bar of 11% and 64% for predicting no change", "least_change_taken_as_resolved": "26%"}, "refractive index": {"bar": "missed, with an error in a change of 4.1% among films, against a bar of 3.5% and 19% for predicting no change", "least_change_taken_as_resolved": "7%"}, "dielectric constant κ": {"bar": "missed, with an error in a change of 37% (45% among films), against a bar of 15% and 90% for predicting no change", "least_change_taken_as_resolved": "57%"}, "Tauc gap": {"bar": "missed, with an error in a change of 23%, against a bar of 9% and 39% for predicting no change", "least_change_taken_as_resolved": "26%"}, "mean bond length": {"bar": "missed, with an error in a change of 2.7% among films, against a bar of 2% and 22% for predicting no change", "least_change_taken_as_resolved": "4%"}, "mean coordination number": {"bar": "missed, with an error in a change of 13% (15% among films), against a bar of 10% and 69% for predicting no change", "least_change_taken_as_resolved": "17%"}}}, "atoms_in_the_cell": {"Al": 9, "N": 15, "O": 47, "Si": 24, "Zr": 4}, "density_g_per_cm3": 2.757, "youngs_modulus_gpa": 105.976, "mean_coordination": 4.162, "mean_bond_length_angstrom": 1.747, "formation_energy_ev_per_atom": -2.565, "static_dielectric_constant": 6.111, "refractive_index": 1.684, "tauc_gap_ev": 4.614, "bulk_modulus_gpa": 77.593, "shear_modulus_gpa": 41.645, "electronic_dielectric_constant": 2.775, "hse06_gap_between_levels_at_gamma_ev": 3.89, "failures": [], "structure_from_the_learned_potential": {"cubic_cell_side_angstrom": 11.066, "positions_angstrom": {"Al": [[7.753, 6.423, 9.613], [4.299, 2.25, 7.535], [4.429, 2.25, 10.812], [3.04, 4.185, 6.084], [7.42, 2.541, 3.204], [8.919, 3.519, 7.624], [3.996, 10.939, 9.691], [9.048, 2.019, 10.404], [8.195, 7.549, 3.612]], "N": [[5.734, 1.183, 6.911], [2.659, 5.409, 1.427], [9.038, 5.252, 6.869], [10.811, 1.839, 9.895], [4.486, 4.02, 7.124], [8.805, 2.036, 6.378], [6.485, 5.349, 8.761], [2.967, 9.08, 3.973], [7.646, 5.246, 11.027], [8.944, 5.983, 4.212], [0.426, 2.098, 5.048], [9.314, 6.997, 8.968], [7.4, 7.072, 2.009], [0.907, 3.25, 2.338], [10.463, 4.292, 8.675]], "O": [[0.479, 0.667, 7.295], [10.703, 5.953, 2.366], [7.116, 1.181, 2.199], [2.409, 5.793, 6.147], [4.616, 0.558, 0.311], [4.361, 6.682, 10.768], [4.075, 1.623, 9.175], [0.037, 4.515, 4.386], [8.138, 0.701, 10.908], [10.367, 9.575, 9.425], [7.023, 3.43, 7.168], [6.948, 7.91, 10.379], [2.624, 3.643, 4.478], [9.6, 0.131, 4.633], [5.428, 5.169, 1.638], [0.491, 7.094, 4.788], [7.674, 4.13, 2.378], [5.163, 10.099, 8.625], [2.617, 2.284, 6.758], [4.26, 7.347, 2.332], [4.172, 9.993, 6.305], [2.311, 10.662, 9.485], [5.797, 3.224, 10.627], [5.564, 7.662, 7.434], [9.251, 8.871, 3.44], [2.657, 10.455, 1.654], [2.025, 8.469, 6.432], [7.352, 9.712, 1.213], [2.076, 11.063, 5.442], [9.719, 3.424, 0.37], [1.45, 8.199, 1.916], [6.524, 5.509, 5.872], [4.278, 9.338, 10.838], [7.699, 7.612, 5.52], [0.998, 4.327, 10.959], [0.33, 6.7, 7.395], [5.442, 8.167, 4.619], [9.467, 11.054, 1.994], [6.617, 2.446, 4.695], [8.083, 3.075, 9.333], [9.322, 8.13, 0.319], [9.224, 2.522, 3.64], [5.032, 9.765, 2.414], [0.517, 10.205, 3.265], [6.696, 9.754, 6.417], [3.099, 2.803, 0.645], [0.534, 7.378, 10.323]], "Si": [[1.43, 1.28, 6.172], [10.614, 6.024, 4.063], [2.783, 9.632, 5.578], [4.181, 6.127, 1.256], [9.969, 10.297, 3.34], [7.038, 5.419, 1.515], [7.046, 2.085, 6.2], [4.471, 8.546, 3.375], [6.909, 4.129, 9.957], [10.937, 3.52, 10.074], [6.241, 8.232, 6.061], [1.138, 3.307, 4.034], [1.856, 9.525, 2.734], [7.983, 0.146, 1.33], [10.171, 8.076, 9.947], [2.027, 3.836, 1.158], [7.77, 8.223, 0.794], [5.989, 4.722, 7.231], [10.149, 5.852, 8.007], [4.184, 10.279, 1.136], [8.108, 5.944, 5.706], [1.367, 6.988, 6.205], [9.796, 1.692, 5.045], [5.478, 10.613, 7.059]], "Zr": [[9.951, 3.925, 2.29], [0.484, 0.077, 9.152], [1.019, 6.614, 0.977], [5.127, 7.989, 9.48]]}}, "structure_relaxed_by_dft": {"cubic_cell_side_angstrom": 11.057, "positions_angstrom": {"Al": [[7.739, 6.418, 9.608], [4.289, 2.26, 7.53], [4.425, 2.25, 10.799], [3.04, 4.195, 6.071], [7.41, 2.542, 3.2], [8.907, 3.518, 7.623], [4.004, 10.927, 9.695], [9.047, 2.005, 10.38], [8.173, 7.547, 3.613]], "N": [[5.725, 1.187, 6.912], [2.65, 5.404, 1.451], [9.031, 5.243, 6.862], [10.818, 1.843, 9.892], [4.481, 4.029, 7.117], [8.8, 2.031, 6.383], [6.489, 5.341, 8.753], [2.97, 9.069, 3.973], [7.639, 5.239, 11.022], [8.926, 5.97, 4.201], [0.421, 2.105, 5.051], [9.297, 6.996, 8.951], [7.387, 7.064, 2.012], [0.895, 3.24, 2.335], [10.454, 4.298, 8.673]], "O": [[0.477, 0.671, 7.298], [10.678, 5.941, 2.343], [7.125, 1.186, 2.182], [2.419, 5.81, 6.134], [4.614, 0.567, 0.324], [4.346, 6.674, 10.775], [4.066, 1.621, 9.166], [0.033, 4.514, 4.375], [8.141, 0.682, 10.877], [10.335, 9.584, 9.419], [7.019, 3.429, 7.161], [6.929, 7.899, 10.372], [2.626, 3.651, 4.467], [9.586, 0.129, 4.623], [5.42, 5.153, 1.655], [0.483, 7.09, 4.768], [7.67, 4.125, 2.382], [5.163, 10.091, 8.624], [2.607, 2.305, 6.752], [4.266, 7.349, 2.333], [4.174, 9.972, 6.304], [2.32, 10.637, 9.476], [5.807, 3.207, 10.623], [5.568, 7.645, 7.428], [9.242, 8.856, 3.435], [2.657, 10.439, 1.656], [2.0, 8.482, 6.421], [7.345, 9.699, 1.211], [2.086, 0.015, 5.439], [9.706, 3.414, 0.362], [1.446, 8.172, 1.903], [6.519, 5.495, 5.855], [4.293, 9.333, 10.842], [7.706, 7.603, 5.533], [0.986, 4.344, 10.965], [0.329, 6.7, 7.381], [5.464, 8.162, 4.612], [9.472, 11.036, 1.98], [6.615, 2.433, 4.693], [8.086, 3.069, 9.319], [9.315, 8.111, 0.319], [9.214, 2.523, 3.644], [5.044, 9.775, 2.432], [0.521, 10.184, 3.27], [6.7, 9.754, 6.417], [3.085, 2.806, 0.623], [0.537, 7.383, 10.279]], "Si": [[1.426, 1.29, 6.17], [10.593, 6.02, 4.043], [2.781, 9.635, 5.57], [4.17, 6.115, 1.277], [9.964, 10.28, 3.334], [7.029, 5.417, 1.518], [7.04, 2.079, 6.203], [4.48, 8.542, 3.378], [6.91, 4.123, 9.95], [10.93, 3.525, 10.068], [6.247, 8.23, 6.063], [1.138, 3.307, 4.03], [1.856, 9.495, 2.728], [7.984, 0.139, 1.317], [10.151, 8.074, 9.929], [2.022, 3.834, 1.171], [7.759, 8.206, 0.795], [5.985, 4.721, 7.226], [10.14, 5.852, 7.996], [4.192, 10.275, 1.151], [8.102, 5.932, 5.697], [1.359, 6.994, 6.185], [9.788, 1.688, 5.045], [5.476, 10.604, 7.06]], "Zr": [[9.932, 3.91, 2.28], [0.489, 0.075, 9.155], [1.002, 6.594, 0.945], [5.103, 7.969, 9.478]]}}, "run_times": ["melt and quench on the learned potential PET-MAD-S 1.6 (with VASP's single points, to correct its pressure), 6 runs (96 to 102 atoms): 2,945 to 8,574 s each on 4 vCPUs (Intel Xeon).", "r²SCAN+rVV10 relaxation in VASP, 6 runs (96 to 102 atoms): 221 to 475 s each on 16 vCPUs (AMD EPYC).", "r²SCAN response to a field in VASP, 4 runs (99 atoms): 1,698 to 2,123 s each on 16 vCPUs (AMD EPYC).", "r²SCAN+rVV10 force constants in VASP, 4 runs (99 atoms): 383 to 577 s each on 16 vCPUs (AMD EPYC).", "r²SCAN+rVV10 elastic constants in VASP, 6 runs (96 to 102 atoms): 734 to 3,892 s each on 16 vCPUs (AMD EPYC, Intel Xeon).", "HSE06 levels in VASP, 4 runs (99 atoms): 117 to 168 s each on 16 vCPUs (AMD EPYC, Intel Xeon).", "r²SCAN optical spectrum in VASP, 4 runs (99 atoms): 406 to 756 s each on 16 vCPUs (AMD EPYC).", "r²SCAN response to a field in VASP (again, by damped steps, as the Born charges had missed their sum rule) (99 atoms): 1,670 s on 16 vCPUs (AMD EPYC)."]}